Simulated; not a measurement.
{"formula": "SrC2", "space_group": "I4/mmm", "property": "relaxed structure and ground state", "method": {"name": "SCAN", "program": "VASP 6.6.1", "in_general": "The crystal is relaxed with density functional theory in VASP, a plane-wave PAW code, using SCAN, a meta-GGA functional, with spin. DFT starts from a learned potential's guess (PET-MAD or PET-OMat) where that lies near the starting structure, and from the starting structure too where the guess goes far. A few collinear magnetic orders are tried wherever a moment survives, and the relaxation keeps the starting symmetry unless such an order lowers it. All this is at 0 K, for perfectly ordered crystals, without zero-point energy, spin–orbit coupling, a Hubbard U or long-range dispersion forces. VASP gives the energies, forces and stresses, and our own optimiser moves the atoms and the cell, with the stress corrected for the finite cutoff."}, "structure": {"cell": {"a": 4.069, "c": 6.784}, "sites": [["Sr", "2a", 0, 0, 0], ["C", "4e", 0, 0, 0.4078]], "relaxed_in": "SCAN", "starting_structure": "a calculated one from the Materials Project", "before_relaxation": {"space_group": "I4/mmm", "cell": {"a": 4.098, "c": 6.813}, "sites": [["Sr", "2a", 0, 0, 0], ["C", "4e", 0, 0, 0.4079]]}}, "values": {"volume_Å3_per_atom": 18.72, "density_g_per_cm3": 3.3, "formation_energy_eV_per_atom": -0.094, "band_gap_eV": 1.95, "least_direct_gap_eV": 2.77, "magnetic_order": "none"}, "notes_on_the_results": {"notes": ["Relaxed SrC₂: space group I4/mmm, 3 atoms in the primitive cell, 18.72 Å³ per atom, 3.30 g/cm³", "Neighbours: Sr has 10 C (2 at 2.77 and 8 at 2.94 Å). C has 1 C at 1.25 Å and 5 Sr (1 at 2.77 and 4 at 2.94 Å).", "Formation energy: −0.094 eV per atom, from fcc Sr (space group Fm-3m, ferromagnetic in SCAN, unlike the real metal) and graphite (space group P6_3/mmc).", "Magnetism: no moments survive from a start with parallel spins.", "Band gap (SCAN): 1.95 eV, indirect, from a point near k = (0.02, 0, 0.8) to the zone-boundary point k = (0.5, 0.5, 0). The least direct gap is 2.77 eV, at the zone-boundary point k = (0.5, 0.5, 0). Here k is in the reciprocal axes of the conventional cell."]}, "run_times": {"this_calculation": ["VASP, SCAN single point, 2 runs (3 atoms): 28 s (75 k-points, spin-polarised, light settings) and 47 s (432 k-points) on 4 vCPUs (Intel Xeon).", "The learned potential PET-OMat, finite-difference Hessian to precondition DFT's relaxation (3 atoms): 11 s on 4 vCPUs (AMD EPYC).", "VASP, SCAN relaxation (3 atoms, 75 k-points, 2 steps): 52 s on 4 vCPUs (Intel Xeon).", "VASP, SCAN single point with band energies (3 atoms, 200 k-points, bands at 128 k-points): 1.7 min on 4 vCPUs (Intel Xeon).", "Together these used 16 vCPU-minutes."]}}